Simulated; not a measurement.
{"material": "amorphous SiO₂/largely crystalline HfO₂ with an oxide layer of 50% Ba and 50% Bi", "family": "dipole layers between amorphous silica and largely crystalline hafnia", "design": {"dopant": "Ba", "codopant": "Bi", "share": 50}, "added_cations_1e14_per_cm2": {"Ba": 3.63, "Bi": 3.63}, "method": "Learned potentials made this structure. NEP89 quenched the two films, and PET-MAD relaxed them, and then, with every mass set to 25 u, melted the middle of the stack at 5000 K, held it at 3200 K for 4.5 ps, cooled it to 1400 K in 9 ps and then to 100 K, and relaxed it. r²SCAN at 500 eV (PAW, Γ point, dipole correction) then relaxed it for up to 12 steps, towards 0.12 eV/Å. Atoms tagged 0 stayed where the potentials put them, and those tagged 2 moved as one body. The undoped stacks' and crystalline oxides' values were calculated beforehand in the DFT code, with the same PAW files. A threshold shift is the vacuum step of a blank, which is the same stack with a layer of HfO₂, less this stack's.", "check_against_measurements": "This method missed its check: for six elements, differences between mean shifts were 0.32 V off, where 0.25 was allowed and predicting no change gives 0.44. That supports a large change's direction, and not its size. The other quantities are unchecked. No measured shift was compared for Ba. No measured shift was compared for Bi.", "limits": "There is no silicon channel, gate metal or fixed charge, and the layer was put at the interface by hand. The potentials have no explicit long-range electrostatics. PET-MAD's energies favour large dipoles more than r²SCAN's do, so it probably exaggerates differences between layers. The slab's free faces can set its gap. The melt's height is fixed by an assumed volume for each oxide, which the added thickness mostly repeats.", "note": "This is one small glass. Its step scatters from glass to glass by 0.6 to 1.2 V, depending on the layer, so only the mean of many is a prediction. A state's shares are as the DFT code divides it among the atoms, and another division would give other shares.", "zero_of_the_shifts": "The blank only adds HfO₂ to HfO₂, which should shift nothing, yet its vacuum step lies 0.26 ± 0.05 V from that of the stack with no layer, for an unknown cause. So the zero of these shifts is unsure by about that much, and those from the blank were mostly more negative than the measured ones.", "threshold_shift_of_all_cells_V": {"mean": -1.156, "standard_error": 0.077, "cells": 127, "mean_from_the_stack_with_no_layer": -0.893}, "r2SCAN": {"vacuum_step_hafnia_less_silica_eV": 1.11, "slab_gap_eV": 3.212, "highest_filled_state_shares": {"O": 0.95, "Si": 0.0, "Hf": 0.05, "Bi": 0.0, "Ba": 0.0}, "lowest_empty_state_shares": {"O": 0.69, "Si": 0.21, "Hf": 0.01, "Bi": 0.08, "Ba": 0.02}, "threshold_shift_V": -2.026, "largest_force_left_eV_per_angstrom": 0.099, "dopants": {"Ba": {"effective_coordination_number": 5.51, "oxygen_bond_angstrom": 2.708, "share_of_its_oxygens_on_Si": 0.76, "share_of_its_oxygens_on_Hf": 0.29}, "Bi": {"effective_coordination_number": 3.8, "oxygen_bond_angstrom": 2.213, "share_of_its_oxygens_on_Si": 0.29, "share_of_its_oxygens_on_Hf": 0.64}}, "Si_O_Si_bridges": 42, "oxygens_on_one_Si": 12, "O_O_bonds": 0}, "structure_from_the_learned_potentials": {"cell_angstrom": [10.5, 10.5, 30.0], "elements": "O O O O O O O O O O Si O O Si O Si O Si Si Si O O Si O Si Si O O O O O O O O O Si Si Si Si O O O O Si Si Si Si O O O O O O Si O Si Si Si O Si Si O O O Si O O O O O O O O O Hf O O Hf O O O O Hf Hf O Hf Hf O O O O O O O Hf Hf Hf O O O Hf O O O O Hf O O O O O Hf Hf O O O O Hf O O O Hf Hf O O Hf Hf O O O Hf O Hf O O Hf Hf O Hf O Hf O O O O O O Bi O O Ba O Ba O Ba Ba O O Bi Bi O Bi", "tags": "111111010110011001101100110001111110100000001100101011010100010101000000212212122222111121121111122112211112221212222211212122112222211111212211111111111111111111", "positions_angstrom": [[4.288, 4.696, 12.948], [5.015, 6.803, 17.502], [8.837, 6.584, 14.024], [0.337, 10.489, 10.862], [10.018, 5.158, 11.131], [2.071, 2.481, 15.034], [4.453, 9.65, 6.873], [10.455, 8.432, 12.906], [8.537, 1.467, 6.425], [8.421, 7.072, 10.484], [8.528, 2.605, 15.519], [7.376, 3.233, 5.112], [0.946, 4.693, 7.114], [3.586, 5.146, 11.619], [5.479, 0.309, 10.742], [6.876, 3.673, 9.035], [5.668, 2.308, 6.637], [4.196, 0.653, 11.747], [2.242, 2.828, 10.478], [7.638, 4.477, 6.153], [7.588, 4.612, 10.14], [6.981, 2.112, 9.518], [7.037, 1.801, 5.897], [3.736, 7.984, 8.932], [0.704, 4.703, 12.118], [9.867, 10.149, 9.676], [4.227, 7.091, 6.526], [0.634, 2.072, 6.705], [2.06, 8.692, 7.007], [8.375, 9.657, 10.17], [3.371, 3.984, 10.51], [4.308, 6.402, 10.86], [8.505, 3.072, 17.071], [1.142, 3.187, 11.665], [8.504, 3.99, 14.582], [10.15, 5.696, 7.137], [9.553, 5.266, 14.642], [1.544, 3.213, 7.443], [5.978, 0.838, 9.284], [6.539, 0.26, 5.52], [0.088, 8.867, 8.839], [5.784, 6.479, 8.502], [7.687, 3.846, 7.651], [4.573, 2.698, 7.763], [7.639, 8.404, 10.889], [5.024, 7.258, 9.699], [0.469, 8.68, 7.257], [9.09, 5.178, 6.012], [6.093, 8.241, 10.392], [5.279, 3.87, 8.677], [3.486, 9.838, 12.319], [10.352, 9.984, 6.481], [2.019, 5.67, 11.884], [9.023, 8.181, 13.569], [9.738, 0.863, 8.612], [0.976, 1.816, 16.02], [5.798, 6.813, 6.895], [8.881, 5.61, 10.088], [4.536, 1.378, 8.719], [9.944, 0.983, 7.011], [3.575, 8.362, 7.343], [7.716, 8.49, 12.5], [6.461, 5.6, 6.066], [7.522, 7.682, 17.367], [6.073, 9.755, 6.736], [2.954, 1.468, 10.978], [9.519, 5.755, 8.631], [6.605, 8.215, 6.584], [3.15, 3.108, 7.102], [6.627, 10.364, 8.152], [1.504, 2.949, 9.031], [10.481, 7.232, 6.74], [4.544, 1.383, 23.071], [2.61, 8.057, 17.55], [1.042, 8.104, 24.461], [1.039, 9.358, 22.877], [9.827, 0.128, 21.143], [6.29, 5.52, 23.36], [7.308, 1.723, 14.972], [1.044, 6.632, 23.073], [6.29, 4.145, 24.83], [8.038, 9.36, 22.878], [9.791, 5.521, 23.36], [4.543, 2.852, 24.462], [8.544, 5.445, 18.864], [2.996, 9.956, 17.356], [8.057, 4.025, 20.516], [6.358, 5.13, 21.258], [8.041, 6.635, 23.07], [9.632, 5.365, 21.237], [7.616, 2.023, 20.195], [1.044, 4.107, 22.881], [7.588, 8.363, 20.087], [1.07, 5.452, 18.909], [5.988, 8.634, 18.166], [0.87, 9.25, 20.654], [3.261, 6.757, 18.914], [2.793, 1.705, 24.888], [2.791, 4.146, 24.839], [2.584, 8.067, 20.438], [10.121, 4.306, 17.926], [9.787, 1.706, 24.888], [2.793, 6.956, 24.888], [4.982, 7.652, 19.763], [6.059, 10.405, 21.269], [4.644, 4.268, 20.581], [0.83, 2.754, 17.322], [6.291, 9.396, 24.836], [8.042, 1.388, 23.062], [4.542, 6.635, 23.069], [2.896, 5.362, 21.177], [9.789, 0.27, 23.361], [2.954, 1.387, 19.652], [6.29, 6.954, 24.887], [9.791, 6.956, 24.886], [4.547, 9.359, 22.875], [4.538, 4.108, 22.879], [2.791, 0.27, 23.36], [10.137, 7.902, 21.457], [4.753, 2.313, 20.131], [1.04, 1.383, 23.077], [4.316, 9.185, 20.86], [4.543, 8.104, 24.46], [9.942, 3.417, 19.744], [2.792, 9.397, 24.829], [8.041, 2.854, 24.457], [7.902, 10.316, 20.562], [2.771, 0.07, 21.255], [8.041, 4.112, 22.875], [6.296, 1.703, 24.885], [8.04, 8.105, 24.461], [9.79, 4.148, 24.832], [6.294, 0.268, 23.36], [3.85, 4.817, 18.814], [2.058, 2.864, 20.444], [1.025, 4.482, 20.715], [9.146, 7.182, 19.997], [7.322, 10.353, 18.551], [1.041, 2.856, 24.465], [4.933, 9.572, 16.652], [2.792, 5.518, 23.365], [9.786, 9.397, 24.833], [6.421, 4.108, 19.048], [4.349, 10.167, 19.073], [3.467, 1.755, 17.623], [8.624, 9.171, 14.749], [9.971, 1.768, 15.284], [5.844, 3.295, 13.693], [10.363, 8.381, 19.027], [4.818, 1.506, 12.995], [1.024, 0.589, 13.161], [5.122, 3.477, 15.622], [9.522, 9.596, 17.041], [0.277, 4.807, 13.644], [6.15, 9.956, 14.418], [1.762, 8.264, 11.117], [10.052, 5.39, 16.156], [1.676, 10.466, 18.893], [6.27, 1.952, 18.503], [6.771, 5.603, 17.314], [1.417, 0.233, 16.141], [3.248, 3.627, 16.578]]}, "structure_after_r2SCAN": {"cell_angstrom": [10.5, 10.5, 30.0], "elements": "O O O O O O O O O O Si O O Si O Si O Si Si Si O O Si O Si Si O O O O O O O O O Si Si Si Si O O O O Si Si Si Si O O O O O O Si O Si Si Si O Si Si O O O Si O O O O O O O O O Hf O O Hf O O O O Hf Hf O Hf Hf O O O O O O O Hf Hf Hf O O O Hf O O O O Hf O O O O O Hf Hf O O O O Hf O O O Hf Hf O O Hf Hf O O O Hf O Hf O O Hf Hf O Hf O Hf O O O O O O Bi O O Ba O Ba O Ba Ba O O Bi Bi O Bi", "tags": "111111010110011001101100110001111110100000001100101011010100010101000000212212122222111121121111122112211112221212222211212122112222211111212211111111111111111111", "positions_angstrom": [[4.22, 4.777, 12.973], [4.777, 6.978, 17.519], [8.751, 6.677, 13.928], [0.33, 10.501, 10.857], [9.988, 5.098, 11.093], [1.905, 2.751, 14.95], [4.453, 9.65, 6.873], [10.437, 8.465, 12.847], [8.537, 1.467, 6.425], [8.43, 7.085, 10.507], [8.396, 2.747, 15.428], [7.376, 3.233, 5.112], [0.946, 4.693, 7.114], [3.541, 5.148, 11.614], [5.47, 0.315, 10.735], [6.876, 3.673, 9.035], [5.668, 2.308, 6.637], [4.164, 0.627, 11.744], [2.226, 2.804, 10.497], [7.638, 4.477, 6.153], [7.56, 4.642, 10.121], [6.986, 2.111, 9.502], [7.037, 1.801, 5.897], [3.736, 7.984, 8.932], [0.671, 4.697, 12.107], [9.866, 10.147, 9.678], [4.227, 7.091, 6.526], [0.634, 2.072, 6.705], [2.06, 8.692, 7.007], [8.365, 9.655, 10.126], [3.373, 3.947, 10.538], [4.283, 6.38, 10.829], [8.327, 3.223, 16.963], [1.129, 3.178, 11.677], [8.37, 4.1, 14.452], [10.15, 5.696, 7.137], [9.44, 5.357, 14.558], [1.544, 3.213, 7.443], [5.978, 0.838, 9.284], [6.539, 0.26, 5.52], [0.088, 8.867, 8.839], [5.784, 6.479, 8.502], [7.687, 3.846, 7.651], [4.573, 2.698, 7.763], [7.633, 8.423, 10.889], [5.016, 7.252, 9.704], [0.469, 8.68, 7.257], [9.09, 5.178, 6.012], [6.089, 8.232, 10.388], [5.279, 3.87, 8.677], [3.478, 9.788, 12.279], [10.352, 9.984, 6.481], [1.969, 5.668, 11.822], [9.012, 8.266, 13.542], [9.738, 0.863, 8.612], [0.845, 2.061, 15.947], [5.798, 6.813, 6.895], [8.866, 5.623, 10.09], [4.536, 1.378, 8.719], [9.944, 0.983, 7.011], [3.575, 8.362, 7.343], [7.7, 8.584, 12.483], [6.461, 5.6, 6.066], [7.225, 7.94, 17.207], [6.073, 9.755, 6.736], [2.932, 1.427, 10.939], [9.519, 5.755, 8.631], [6.605, 8.215, 6.584], [3.15, 3.108, 7.102], [6.627, 10.364, 8.152], [1.504, 2.949, 9.031], [10.481, 7.232, 6.74], [4.085, 1.706, 22.962], [2.32, 8.251, 17.487], [0.583, 8.427, 24.352], [0.58, 9.681, 22.769], [9.409, 0.437, 21.025], [5.832, 5.842, 23.252], [7.208, 1.807, 14.895], [0.585, 6.955, 22.964], [5.831, 4.468, 24.722], [7.579, 9.683, 22.769], [9.332, 5.844, 23.252], [4.084, 3.175, 24.354], [8.21, 5.663, 18.7], [2.741, 10.135, 17.298], [7.619, 4.274, 20.404], [5.89, 5.338, 21.123], [7.582, 6.958, 22.962], [9.187, 5.656, 21.109], [7.228, 2.271, 20.114], [0.586, 4.43, 22.772], [7.183, 8.586, 19.927], [0.681, 5.728, 18.853], [5.732, 8.788, 18.162], [0.44, 9.55, 20.557], [2.867, 6.994, 18.93], [2.334, 2.028, 24.779], [2.332, 4.469, 24.73], [2.145, 8.378, 20.364], [9.834, 4.49, 17.86], [9.328, 2.029, 24.779], [2.334, 7.279, 24.78], [4.558, 7.942, 19.739], [5.634, 10.683, 21.153], [4.15, 4.47, 20.529], [0.64, 2.986, 17.258], [5.832, 9.719, 24.727], [7.583, 1.711, 22.953], [4.083, 6.958, 22.96], [2.466, 5.722, 21.052], [9.33, 0.593, 23.253], [2.523, 1.688, 19.516], [5.831, 7.276, 24.779], [9.332, 7.279, 24.778], [4.088, 9.682, 22.767], [4.08, 4.43, 22.771], [2.332, 0.593, 23.252], [9.672, 8.213, 21.325], [4.365, 2.538, 20.018], [0.582, 1.706, 22.969], [3.872, 9.503, 20.766], [4.084, 8.427, 24.352], [9.602, 3.647, 19.686], [2.333, 9.72, 24.721], [7.582, 3.177, 24.348], [7.486, 10.566, 20.494], [2.317, 0.398, 21.135], [7.582, 4.435, 22.766], [5.837, 2.026, 24.776], [7.582, 8.427, 24.353], [9.331, 4.47, 24.723], [5.835, 0.59, 23.251], [3.441, 5.049, 18.737], [1.817, 3.223, 20.436], [0.609, 4.753, 20.657], [8.787, 7.432, 19.833], [6.97, 10.603, 18.474], [0.582, 3.179, 24.356], [4.669, 9.755, 16.628], [2.333, 5.841, 23.256], [9.327, 9.72, 24.724], [6.086, 4.327, 18.872], [3.941, 10.488, 18.993], [3.191, 2.056, 17.521], [8.689, 9.309, 14.699], [9.845, 1.954, 15.194], [5.736, 3.302, 13.719], [9.998, 8.659, 18.903], [4.744, 1.484, 12.996], [0.848, 0.554, 13.242], [4.983, 3.564, 15.613], [9.252, 10.047, 17.051], [0.195, 4.878, 13.606], [6.084, 9.945, 14.514], [1.775, 8.282, 11.137], [9.907, 5.51, 16.067], [1.286, 10.753, 18.734], [5.848, 2.155, 18.42], [6.494, 5.801, 17.183], [1.266, 0.466, 16.011], [3.067, 3.91, 16.487]]}, "run_times": ["melt and quench of 2 cells with the learned potential PET-MAD, 64 runs (162 atoms): 2,281 to 5,493 s each on 4 vCPUs (AMD EPYC, Intel Xeon).", "r²SCAN relaxation, 128 runs (162 atoms): 98 to 1,058 s each on 16 vCPUs (AMD EPYC, Intel Xeon).", "HSE06 single point, 4 runs (162 atoms): 398 to 1,083 s each on 16 vCPUs (AMD EPYC, Intel Xeon)."]}